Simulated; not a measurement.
{"material": "amorphous SiO₂/largely crystalline HfO₂ with an oxide layer of 50% Ba and 50% Pa", "family": "dipole layers between amorphous silica and largely crystalline hafnia", "design": {"dopant": "Ba", "codopant": "Pa", "share": 50}, "added_cations_1e14_per_cm2": {"Ba": 3.63, "Pa": 3.63}, "method": "Learned potentials made this structure. NEP89 quenched the two films, and PET-MAD relaxed them, and then, with every mass set to 25 u, melted the middle of the stack at 5000 K, held it at 3200 K for 4.5 ps, cooled it to 1400 K in 9 ps and then to 100 K, and relaxed it. r²SCAN at 500 eV (PAW, Γ point, dipole correction) then relaxed it for up to 12 steps, towards 0.12 eV/Å. Atoms tagged 0 stayed where the potentials put them, and those tagged 2 moved as one body. The undoped stacks' and crystalline oxides' values were calculated beforehand in the DFT code, with the same PAW files. A threshold shift is the vacuum step of a blank, which is the same stack with a layer of HfO₂, less this stack's.", "check_against_measurements": "This method missed its check: for six elements, differences between mean shifts were 0.32 V off, where 0.25 was allowed and predicting no change gives 0.44. That supports a large change's direction, and not its size. The other quantities are unchecked. No measured shift was compared for Ba. No measured shift was compared for Pa.", "limits": "There is no silicon channel, gate metal or fixed charge, and the layer was put at the interface by hand. The potentials have no explicit long-range electrostatics. PET-MAD's energies favour large dipoles more than r²SCAN's do, so it probably exaggerates differences between layers. The slab's free faces can set its gap. The melt's height is fixed by an assumed volume for each oxide, which the added thickness mostly repeats.", "note": "This is one small glass. Its step scatters from glass to glass by 0.6 to 1.2 V, depending on the layer, so only the mean of many is a prediction. A state's shares are as the DFT code divides it among the atoms, and another division would give other shares.", "zero_of_the_shifts": "The blank only adds HfO₂ to HfO₂, which should shift nothing, yet its vacuum step lies 0.26 ± 0.05 V from that of the stack with no layer, for an unknown cause. So the zero of these shifts is unsure by about that much, and those from the blank were mostly more negative than the measured ones.", "threshold_shift_of_all_cells_V": {"mean": -0.665, "standard_error": 0.073, "cells": 128, "mean_from_the_stack_with_no_layer": -0.401}, "r2SCAN": {"vacuum_step_hafnia_less_silica_eV": 0.322, "slab_gap_eV": 2.166, "highest_filled_state_shares": {"Si": 0.0, "O": 0.95, "Hf": 0.05, "Pa": 0.0, "Ba": 0.0}, "lowest_empty_state_shares": {"Si": 0.0, "O": 0.08, "Hf": 0.0, "Pa": 0.91, "Ba": 0.0}, "threshold_shift_V": -2.239, "largest_force_left_eV_per_angstrom": 0.511, "dopants": {"Ba": {"effective_coordination_number": 4.97, "oxygen_bond_angstrom": 2.666, "share_of_its_oxygens_on_Si": 0.39, "share_of_its_oxygens_on_Hf": 0.56}, "Pa": {"effective_coordination_number": 5.81, "oxygen_bond_angstrom": 2.188, "share_of_its_oxygens_on_Si": 0.22, "share_of_its_oxygens_on_Hf": 0.67}}, "Si_O_Si_bridges": 43, "oxygens_on_one_Si": 10, "O_O_bonds": 0}, "structure_from_the_learned_potentials": {"cell_angstrom": [10.5, 10.5, 30.0], "elements": "Si Si O O Si O Si O O O O O Si O O O Si O O O O Si O O Si O O O O O Si O O O O O O Si O O Si O O O Si O O O O O O Si O Si O O O Si O Si Si O Si Si Si Si Si O Si O Si O O O O Hf O Hf O O Hf O O Hf Hf Hf O Hf Hf O Hf O O O O O O O O Hf Hf O O O Hf Hf O Hf O O O O O Hf O O Hf Hf O O O Hf O O O O O Hf O O O Hf Hf O O O O Hf Hf Hf O O O O Pa Ba O O O O O O Pa Ba O O Ba O O O Pa O O Ba Pa O", "tags": "1110110010101001010011110011100110001110111001110010000001111010000001102221222211111211211112222121222122122211211222111121112111222122112121211111111111111111111111", "positions_angstrom": [[9.569, 5.951, 12.89], [1.502, 5.565, 10.971], [9.557, 7.933, 10.069], [8.092, 8.083, 7.945], [0.335, 3.122, 9.22], [9.58, 5.005, 14.22], [3.524, 4.917, 7.97], [3.116, 3.634, 7.026], [8.343, 5.824, 11.753], [4.098, 6.416, 5.479], [4.384, 3.131, 11.666], [0.769, 2.7, 6.05], [0.619, 8.453, 10.39], [2.774, 8.664, 6.449], [2.64, 6.227, 7.612], [7.874, 1.319, 9.62], [5.498, 5.743, 6.111], [0.924, 4.557, 9.785], [1.29, 6.825, 5.523], [4.812, 10.078, 6.043], [2.906, 1.167, 10.508], [4.333, 4.579, 10.9], [4.617, 8.311, 12.966], [1.284, 9.54, 9.367], [6.309, 0.128, 6.237], [5.06, 5.32, 7.617], [4.898, 0.468, 11.995], [5.712, 9.39, 15.067], [3.656, 4.364, 9.453], [6.863, 2.955, 7.68], [2.055, 2.389, 7.006], [5.308, 1.888, 9.657], [3.034, 5.344, 11.585], [10.346, 6.828, 7.864], [1.585, 2.335, 8.564], [8.13, 5.674, 8.958], [9.669, 0.325, 16.975], [8.609, 2.114, 10.806], [0.433, 9.353, 11.717], [6.619, 6.899, 6.055], [9.273, 5.014, 15.868], [10.205, 2.362, 10.501], [2.567, 7.88, 15.825], [3.594, 10.123, 8.478], [2.75, 7.057, 6.218], [1.471, 7.085, 10.431], [7.849, 3.557, 10.724], [9.628, 10.247, 14.189], [6.418, 1.572, 5.478], [9.166, 7.465, 5.623], [8.574, 1.244, 12.142], [3.431, 10.082, 6.871], [10.021, 4.987, 6.112], [7.791, 7.989, 6.338], [2.642, 0.963, 6.508], [6.151, 4.342, 5.504], [6.517, 0.387, 7.822], [5.914, 8.23, 13.954], [9.646, 7.499, 13.311], [2.728, 10.162, 9.833], [4.413, 1.645, 10.984], [9.66, 3.036, 8.033], [7.517, 5.116, 10.523], [9.029, 7.041, 8.784], [10.364, 6.546, 6.253], [6.956, 3.012, 6.047], [6.589, 1.735, 8.707], [8.534, 3.008, 5.651], [9.867, 3.431, 6.458], [0.46, 5.414, 12.194], [3.892, 9.691, 12.499], [7.341, 9.453, 5.784], [5.855, 7.433, 24.516], [8.247, 9.182, 22.509], [3.047, 0.432, 24.464], [2.716, 5.685, 20.392], [5.526, 2.183, 22.705], [9.664, 0.429, 22.994], [5.854, 0.433, 24.516], [2.998, 9.184, 22.507], [6.686, 6.058, 16.406], [4.699, 0.722, 16.894], [6.545, 2.068, 18.659], [0.097, 4.062, 18.897], [5.434, 7.558, 19.107], [6.998, 9.182, 24.094], [4.149, 7.559, 20.838], [5.395, 0.412, 19.263], [4.413, 7.433, 22.99], [9.373, 7.42, 20.943], [8.001, 2.258, 20.329], [7.108, 8.714, 12.952], [4.047, 9.232, 18.778], [5.526, 5.682, 22.704], [2.997, 2.184, 22.507], [0.605, 0.429, 24.52], [2.997, 5.686, 22.507], [1.602, 0.436, 20.431], [8.295, 3.934, 24.468], [7.968, 5.689, 20.374], [1.75, 5.68, 24.094], [5.854, 3.934, 24.518], [0.275, 9.181, 22.706], [9.374, 0.442, 20.699], [7.0, 5.682, 24.095], [1.75, 2.18, 24.094], [5.44, 4.516, 16.633], [6.999, 2.182, 24.095], [0.605, 3.931, 24.522], [3.046, 3.932, 24.463], [4.056, 3.913, 20.791], [6.819, 3.989, 20.375], [8.247, 2.184, 22.51], [2.748, 9.147, 20.396], [9.327, 8.901, 18.862], [3.047, 7.433, 24.466], [9.662, 7.43, 22.995], [4.414, 3.934, 22.99], [2.03, 0.116, 16.731], [6.884, 7.446, 20.59], [1.513, 3.935, 20.462], [0.16, 7.365, 19.398], [0.275, 5.681, 22.708], [1.603, 7.417, 20.819], [6.726, 5.903, 18.559], [5.297, 7.496, 17.039], [0.274, 2.181, 22.709], [2.914, 1.932, 17.05], [7.902, 4.187, 16.085], [9.362, 3.944, 20.814], [0.606, 7.43, 24.519], [1.751, 9.179, 24.093], [9.663, 3.93, 22.995], [6.605, 9.304, 18.83], [8.296, 7.433, 24.469], [8.296, 0.431, 24.467], [1.366, 2.245, 18.506], [7.993, 9.219, 20.381], [4.414, 0.434, 22.991], [2.614, 2.235, 20.443], [5.525, 9.183, 22.704], [4.149, 0.291, 20.905], [8.247, 5.685, 22.509], [1.366, 8.915, 18.759], [8.927, 9.506, 12.484], [7.578, 1.633, 16.299], [6.871, 0.512, 20.672], [6.171, 6.763, 14.558], [0.026, 4.461, 16.734], [9.377, 5.741, 18.953], [5.856, 5.234, 10.739], [8.745, 6.538, 16.224], [3.846, 9.326, 16.277], [1.187, 1.494, 13.665], [3.288, 3.841, 17.79], [3.95, 1.88, 19.01], [10.475, 8.52, 15.845], [2.964, 10.212, 13.692], [4.142, 5.917, 18.993], [9.268, 2.409, 18.75], [5.187, 3.994, 18.713], [3.228, 9.226, 11.055], [1.389, 5.821, 18.787], [2.86, 5.269, 15.85], [0.128, 0.35, 18.701], [2.508, 2.724, 15.341]]}, "structure_after_r2SCAN": {"cell_angstrom": [10.5, 10.5, 30.0], "elements": "Si Si O O Si O Si O O O O O Si O O O Si O O O O Si O O Si O O O O O Si O O O O O O Si O O Si O O O Si O O O O O O Si O Si O O O Si O Si Si O Si Si Si Si Si O Si O Si O O O O Hf O Hf O O Hf O O Hf Hf Hf O Hf Hf O Hf O O O O O O O O Hf Hf O O O Hf Hf O Hf O O O O O Hf O O Hf Hf O O O Hf O O O O O Hf O O O Hf Hf O O O O Hf Hf Hf O O O O Pa Ba O O O O O O Pa Ba O O Ba O O O Pa O O Ba Pa O", "tags": "1110110010101001010011110011100110001110111001110010000001111010000001102221222211111211211112222121222122122211211222111121112111222122112121211111111111111111111111", "positions_angstrom": [[9.43, 5.943, 12.827], [1.413, 5.545, 11.03], [9.526, 7.938, 10.059], [8.092, 8.083, 7.945], [0.326, 3.12, 9.224], [9.158, 5.072, 14.157], [3.524, 4.917, 7.97], [3.116, 3.634, 7.026], [8.234, 5.905, 11.669], [4.098, 6.416, 5.479], [4.33, 3.142, 11.645], [0.769, 2.7, 6.05], [0.566, 8.469, 10.419], [2.774, 8.664, 6.449], [2.64, 6.227, 7.612], [7.883, 1.345, 9.592], [5.498, 5.743, 6.111], [0.886, 4.564, 9.793], [1.29, 6.825, 5.523], [4.812, 10.078, 6.043], [2.875, 1.145, 10.492], [4.273, 4.594, 10.899], [5.014, 8.465, 12.714], [1.293, 9.484, 9.36], [6.309, 0.128, 6.237], [5.06, 5.32, 7.617], [4.899, 0.54, 11.965], [5.235, 9.389, 15.213], [3.606, 4.378, 9.451], [6.863, 2.955, 7.68], [2.055, 2.389, 7.006], [5.287, 1.913, 9.624], [2.961, 5.326, 11.601], [10.346, 6.828, 7.864], [1.585, 2.335, 8.564], [8.13, 5.674, 8.958], [8.723, 0.26, 16.826], [8.59, 2.12, 10.813], [0.317, 9.461, 11.657], [6.619, 6.899, 6.055], [8.557, 4.969, 15.719], [10.189, 2.358, 10.5], [1.876, 7.822, 15.536], [3.594, 10.123, 8.478], [2.75, 7.057, 6.218], [1.387, 7.087, 10.551], [7.834, 3.564, 10.74], [9.69, 10.206, 13.984], [6.418, 1.572, 5.478], [9.166, 7.465, 5.623], [8.513, 1.2, 12.104], [3.431, 10.082, 6.871], [10.021, 4.987, 6.112], [7.791, 7.989, 6.338], [2.642, 0.963, 6.508], [6.151, 4.342, 5.504], [6.517, 0.387, 7.822], [5.799, 8.304, 14.167], [9.644, 7.497, 13.141], [2.722, 10.129, 9.826], [4.375, 1.676, 10.943], [9.66, 3.036, 8.033], [7.459, 5.108, 10.481], [9.029, 7.041, 8.784], [10.364, 6.546, 6.253], [6.956, 3.012, 6.047], [6.589, 1.735, 8.707], [8.534, 3.008, 5.651], [9.867, 3.431, 6.458], [0.339, 5.306, 12.223], [3.995, 9.684, 12.424], [7.341, 9.453, 5.784], [4.718, 7.389, 24.39], [7.11, 9.138, 22.383], [1.91, 0.388, 24.338], [1.652, 5.651, 20.257], [4.389, 2.139, 22.579], [8.527, 0.385, 22.868], [4.717, 0.389, 24.39], [1.861, 9.14, 22.381], [5.962, 5.912, 16.401], [3.825, 0.688, 16.854], [5.546, 2.025, 18.574], [-0.909, 4.004, 18.749], [4.366, 7.482, 18.974], [5.862, 9.138, 23.968], [3.031, 7.512, 20.687], [4.344, 0.356, 19.124], [3.276, 7.389, 22.863], [8.263, 7.356, 20.803], [6.921, 2.21, 20.234], [7.338, 8.808, 13.799], [2.992, 9.156, 18.594], [4.389, 5.638, 22.578], [1.86, 2.14, 22.381], [-0.532, 0.386, 24.394], [1.86, 5.642, 22.381], [0.507, 0.389, 20.313], [7.158, 3.89, 24.342], [6.919, 5.626, 20.274], [0.614, 5.636, 23.968], [4.717, 3.89, 24.392], [-0.862, 9.137, 22.58], [8.264, 0.42, 20.594], [5.863, 5.638, 23.968], [0.613, 2.136, 23.968], [4.712, 4.368, 16.534], [5.862, 2.138, 23.969], [-0.532, 3.887, 24.396], [1.909, 3.889, 24.336], [2.952, 3.874, 20.662], [5.726, 3.937, 20.297], [7.11, 2.14, 22.384], [1.662, 9.108, 20.232], [8.244, 8.902, 18.792], [1.91, 7.389, 24.339], [8.526, 7.386, 22.868], [3.277, 3.89, 22.864], [1.346, 0.014, 16.247], [5.773, 7.383, 20.472], [0.448, 3.854, 20.296], [-0.925, 7.329, 19.272], [-0.862, 5.637, 22.582], [0.499, 7.398, 20.677], [5.726, 5.819, 18.486], [4.371, 7.353, 16.884], [-0.863, 2.137, 22.583], [1.993, 1.848, 16.89], [7.147, 4.183, 15.722], [8.255, 3.885, 20.716], [-0.53, 7.386, 24.393], [0.614, 9.135, 23.967], [8.526, 3.886, 22.869], [5.532, 9.236, 18.706], [7.159, 7.389, 24.343], [7.159, 0.387, 24.341], [0.396, 2.117, 18.312], [6.874, 9.152, 20.275], [3.277, 0.39, 22.865], [1.565, 2.158, 20.302], [4.388, 9.14, 22.578], [3.036, 0.25, 20.743], [7.11, 5.641, 22.383], [0.272, 8.911, 18.592], [8.797, 9.444, 12.472], [6.544, 1.614, 16.184], [5.766, 0.451, 20.565], [5.689, 6.754, 14.577], [-0.844, 4.285, 16.675], [8.343, 5.646, 18.849], [5.8, 5.218, 10.691], [8.052, 6.458, 16.194], [3.149, 9.242, 16.101], [1.108, 1.273, 13.338], [2.392, 3.804, 17.538], [2.954, 1.893, 18.887], [9.844, 8.495, 15.869], [2.993, 10.03, 13.614], [3.114, 5.827, 18.884], [8.249, 2.339, 18.653], [4.179, 3.92, 18.629], [3.286, 9.196, 11.01], [0.338, 5.796, 18.68], [2.321, 5.227, 15.556], [-1.014, 0.342, 18.648], [1.894, 2.669, 15.144]]}, "run_times": ["melt and quench of 2 cells with the learned potential PET-MAD, 64 runs (166 atoms): 2,533 to 7,048 s each on 4 vCPUs (AMD EPYC, Intel Xeon).", "r²SCAN relaxation, 128 runs (166 atoms): 292 to 1,799 s each on 16 vCPUs (AMD EPYC, Intel Xeon).", "HSE06 single point, 4 runs (166 atoms): 450 to 884 s each on 16 vCPUs (AMD EPYC, Intel Xeon)."]}